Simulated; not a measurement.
{"formula": "MgMnSe2", "space_group": "R3m", "property": "band gap and magnetic moments under pressure", "method": {"name": "r²SCAN+rVV10, from cells of slightly less and more volume with the shape and atoms relaxed, at 0 K", "program": "dft", "known_error": "In our tests of r²SCAN on nine mostly stiff crystals without moments, the gap's dE/d ln V was on average 1.0 eV from the measured one and its dE/dP 7 meV per GPa, though a soft crystal's error per GPa can be many times that, and those tests say nothing of a magnet's slopes."}, "notes": ["The remaining notes are on the crystal's structure and ground state.", "Without a U, the gap in r²SCAN+rVV10 of a compound with moments on an open d shell can be several times too narrow.", "r²SCAN+rVV10 can choose the wrong magnetic order, or give one to a crystal that really has none."], "caution": "The crystal's structure or ground state is in some doubt; see the notes after the results.", "structure": {"cell": {"a": 4.156, "c": 20.371}, "sites": [["Mg", "3a", 0, 0, 0], ["Mn", "3a", 0, 0, 0.5], ["Se", "3a", 0, 0, 0.1263], ["Se", "3a", 0, 0, 0.6242]], "relaxed_in": "r²SCAN+rVV10", "starting_structure": "a calculated one from the Alexandria database"}, "values": {"gap_slope_with_pressure_meV_per_GPa": null, "gap_slope_with_log_volume_eV": null, "least_direct_gap_slope_with_log_volume_eV": -2.65, "log_moment_slope_with_log_volume": 0.15, "hydrostatic_bulk_modulus_GPa": 52.7}, "ground_state": {"method": "r²SCAN+rVV10", "program": "dft", "energy_above_hull_meV_per_atom": 33, "band_gap_eV": 2.44, "magnetic_order": "antiferromagnetic"}, "notes_on_the_results": {"notes": ["With 2% less and more volume (steps of 0.02 in ln V), and the shape and atoms relaxed, in the same magnetic order, the pressure changes by +1.10 and −1.01 GPa, which is a bulk modulus of 52.7 GPa. Each 1% of volume changes a by 0.33% and c by 0.33%.", "The r²SCAN+rVV10 gap changes by −55 meV when squeezed and by +25 meV when stretched. Those make no single slope, as the bottom of the conduction bands moves to another k-point when stretched. The squeezed side alone gives a dE/d ln V of 2.77 eV and the stretched side 1.24, and neither counts as a result.", "The least direct gap changes by +52 meV when squeezed and by −54 meV when stretched, so its dE/d ln V is −2.65 eV and its dE/dP is 50.2 meV per GPa.", "The integral of the spin density's size, which is 1.20 μB per atom, changes by −0.30% when squeezed and by +0.29% when stretched, so d ln m/d ln V is 0.15.", "The remaining notes are on the crystal's structure and ground state.", "A non-collinear magnetic order, of which none was calculated, is likely to be lower.", "In its magnetic order, a distortion strains the crystal by up to 0.4%, which is averaged out in the structure that is given."]}, "run_times": {"this_property": ["r²SCAN+rVV10 relaxation in a fixed cell, 7 runs (8 atoms, 192 k-points, spin-polarised): from 16 s (2 steps) to 29 s (4 steps) on 16 vCPUs (AMD EPYC), summing to 2.5 min.", "r²SCAN+rVV10 single point with band energies, 3 runs (8 atoms, 192 k-points, bands at 53 k-points, spin-polarised): 14 to 16 s each on 16 vCPUs (AMD EPYC), summing to 46 s.", "Together these used 53 vCPU-minutes."]}}